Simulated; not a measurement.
{"formula": "BaSe", "space_group": "Fm-3m", "property": "the elastic constants, and the bulk, shear and Young's moduli", "method": {"name": "small strains, starting from the crystal as relaxed in MS2", "program": "VASP 6.6.1", "run_in": "MS2", "as_run": ["VASP strained the relaxed crystal, in MS2."], "in_general": "The cell is strained slightly along each independent direction, its atoms are relaxed, and the elastic constants are read from the stresses, in the ground state's own method and magnetic order. The moduli are Hill's means for a dense polycrystal at 0 K. They say how a perfect crystal gives at first, and nothing of when it yields or breaks. Our DFT code, VASP or ABINIT gives the forces and stresses, and our own scripts fit the constants to them. Outside our DFT code they also relax the atoms, and they correct VASP's stress for its cutoff."}, "notes": ["VASP strained the relaxed crystal, in MS2."], "structure": {"cell": {"a": 6.623}, "sites": [["Ba", "4a", 0, 0, 0], ["Se", "4b", 0.5, 0.5, 0.5]], "relaxed_in": "MS2", "starting_structure": "a measured one from the Crystallography Open Database"}, "values": {"bulk_modulus_in_GPa": 39, "shear_modulus_in_GPa": 23, "Young's_modulus_in_GPa": 57}, "notes_on_the_results": {"notes": ["Elastic constants in GPa (atoms relaxed under strains of about 1%): C₁₁ = 89.0, C₁₂ = 13.9, C₄₄ = 16.3.", "A polycrystal, by Hill's mean: bulk modulus 38.9 GPa, shear modulus 22.9 GPa, Young's modulus 57.5 GPa, Poisson's ratio 0.25."]}, "run_times": {"this_calculation": ["The learned potential PET-OMat, finite-difference Hessian to precondition DFT's relaxation, 2 runs (2 atoms): 1 s each on 4 vCPUs (AMD EPYC).", "VASP, MS2 relaxation in a fixed cell for the elastic constants, 2 runs (2 atoms, 6×6×6 k-mesh, 1 step): 30 to 31 s each on 4 vCPUs (Intel Xeon).", "Together these used 4.2 vCPU-minutes."]}}